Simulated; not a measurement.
{"formula": "NaMn2GaSe4", "space_group": "Pmn2_1", "property": "magnetocrystalline anisotropy and orbital moments", "method": {"name": "r²SCAN with spin–orbit coupling, in the projected form, by second variation, without the spins' canting", "program": "dft", "known_error": "On insulators with first-row d³ or high-spin d⁵ ions in our tests, it missed the measured anisotropy by up to 0.35 meV per magnetic atom. On eight of those in the DFT code, second variation missed by up to 0.13 meV, which was half of that crystal's measured value, and gave the wrong sign for one with a tiny anisotropy. r²SCAN has no unique form for spins that can tilt. On 60 random magnets with small cells, in the DFT code but with older PAW data and coarser k-meshes, the spin–orbit part in its multicollinear form, which we trust less, differed from the projected form's by a median of 21%, and had the other sign for 6."}, "notes": ["The anisotropy is for 0 K, and includes the dipolar energy. We haven't tested the orbital moments against measurements.", "The remaining notes are on the crystal's structure and ground state.", "Without a U, the gap in r²SCAN+rVV10 of a compound with moments on an open d shell can be several times too narrow.", "r²SCAN+rVV10 can choose the wrong magnetic order, or give one to a crystal that really has none."], "caution": "Some of these results are doubtful; see the notes after them.", "structure": {"cell": {"a": 8.693, "b": 7.011, "c": 6.733}, "sites": [["Na", "2a", 0, 0.1631, 0], ["Mn", "4b", 0.2466, 0.329, 0.4926], ["Ga", "2a", 0, 0.8178, 0.4896], ["Se", "2a", 0, 0.1516, 0.5781], ["Se", "2a", 0, 0.7827, 0.1335], ["Se", "4b", 0.2251, 0.6659, 0.6199]], "relaxed_in": "r²SCAN+rVV10", "starting_structure": "a calculated one from the Alexandria database"}, "values": {"anisotropy_constant_MJ_per_m3": 0.0049, "anisotropy_energy_meV_per_magnetic_atom": 0.0031, "easy_axis": "c", "hard_axis": "b", "direction_is_clear_of_the_known_error": false, "orbital_moments_μB": {"spins along c": {"Mn": 0.013}, "spins along a": {"Mn": 0.012}}}, "ground_state": {"method": "r²SCAN+rVV10", "program": "dft", "energy_above_hull_meV_per_atom": 34, "magnetic_order": "antiferromagnetic"}, "notes_on_the_results": {"notes": ["In the calculated order, spins are opposed in all of the Mn–Mn pairs at 4.13 Å and in all at 4.29 Å. The real crystal's pattern can be another.", "Spin–orbit coupling is added to the collinear state by second variation. In r²SCAN the spin moments within atomic spheres are Mn ±4.25 μB. Without spin–orbit coupling, and on a rough k-mesh, the gap is about 2.5 eV.", "The easiest direction comes out as c. Spins along a cost 0.0031 meV per magnetic atom more, and along b, the hardest, 0.0080. The barrier between the first two is K = 0.0049 MJ/m³, to within about 0.0040 from the k-points and their smearing. K is too near its error, so which direction is easier isn't settled.", "In meV per magnetic atom, the energy along a less that along c is made of +0.0004 from spin–orbit coupling in second variation and +0.0028 from the dipolar fields between the atoms (without a sample's shape). Half the change in each element's spin–orbit energy is Na −0.0001, Mn −0.0016, Ga −0.0010, Se +0.0033. That splits what two elements cause together equally between them, and would add up to the first part if second order were exact.", "Orbital moments are means over a site's atoms, projected on orthogonalised (Löwdin) atomic orbitals, in second variation, and positive where parallel to the atom's spin.", "The elements' parts nearly cancel, so second variation may be far off a self-consistent result.", "The dipolar part is summed over the spin density of the run without spin–orbit coupling. It leaves out each atom's field on itself, taking an atom to be all the points that lie nearest to it. With touching spheres as the atoms, it would be +0.0041 meV per magnetic atom, in place of +0.0028.", "In its projected form, r²SCAN sees the spin density only along the direction that is being tested, so a tilt of the spins away from that direction has no exchange field. Symmetry lets the spins cant when they lie along some of these directions. The projected form leaves out the energy of that canting, which can exceed the whole anisotropy, and reverse its sign. Second variation in the multicollinear form, which includes canting but can also give an ion a false anisotropy, above all one of spin ½, would make the whole energy along a less that along c +0.0029 meV per magnetic atom, in place of +0.0031.", "The finest k-mesh has 288 points, with a smearing of 0.05 eV. The directions are compared by their free energies at that smearing. The PAW data and the cutoff, of 528 eV, are the defaults of the DFT code."]}, "run_times": {"this_property": ["r²SCAN single point (16 atoms, 36 k-points, spin-polarised): 25 s on 8 vCPUs (Intel Xeon).", "NumPy and SciPy, dipolar sum over the spin density: 10 s on 8 vCPUs (Intel Xeon).", "r²SCAN single point with force-theorem magnetic anisotropy, continued from the converged state, 2 runs (16 atoms, 36 k-points, 288-point k-mesh for the non-self-consistent bands, spin-polarised): 4.2 to 6.0 min each on 8 vCPUs (Intel Xeon).", "Together these used 87 vCPU-minutes."]}}